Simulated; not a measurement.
{"formula": "LaYMg14", "space_group": "Amm2", "property": "plasma frequency and Fermi velocity", "method": {"name": "r²SCAN", "program": "The DFT code and BoltzTraP2 26.3.1", "known_error": "In our tests on 28 metals, its plasma frequencies missed the measured ones by 13% in the median and were mostly too high, most of all in the magnets Fe and FeSn, at 1.7 and 2.6 times the measured."}, "notes": ["BoltzTraP2 interpolated the bands from 4631 irreducible k-points. The sums over the Fermi surface are at 300 K, without spin–orbit coupling. The plasma frequency is Drude's, unscreened. All electrons are taken to have one mean free path λ, which isn't calculated. Correlations that make electrons heavier are left out."], "caution": "The crystal's structure or ground state is in some doubt; see the notes after the results.", "values": {"plasma_frequency_eV": 3.71, "rms_fermi_velocity_1e5_m_per_s": 4.91, "resistivity_times_mean_free_path_1e-16_ohm_m2": 19.9, "lowest_plasma_frequency_eV": 2.75, "highest_plasma_frequency_eV": 4.55, "resistivity_times_mean_free_path_along_best_axis_1e-16_ohm_m2": 14.3, "resistivity_times_mean_free_path_along_worst_axis_1e-16_ohm_m2": 30.8}, "structure": {"cell": {"a": 10.459, "b": 7.049, "c": 10.718}, "sites": [["La", "2a", 0, 0, 0], ["Y", "2a", 0, 0, 0.4974], ["Mg", "2b", 0.5, 0, 0.4257], ["Mg", "2b", 0.5, 0, 0.9263], ["Mg", "4c", 0.2457, 0, 0.7411], ["Mg", "4c", 0.2463, 0, 0.2452], ["Mg", "4d", 0, 0.249, 0.7499], ["Mg", "4e", 0.5, 0.249, 0.6827], ["Mg", "8f", 0.2683, 0.2492, 0.4913]], "relaxed_in": "r²SCAN", "starting_structure": "a calculated one from the Alexandria database"}, "ground_state": {"method": "r²SCAN", "program": "dft", "energy_above_hull_meV_per_atom": 99, "magnetic_order": "none"}, "notes_on_the_results": {"notes": ["The plasma frequency is 4.55 eV along b, 3.61 along c and 2.75 along a, with a root mean square of 3.71. On their own k-mesh, these sums have 0.54 states per eV and atom at the Fermi level.", "The resistivity times λ is 14.3 × 10⁻¹⁶ Ω m² along b, 20.6 along c and 30.8 along a, with a harmonic mean of 19.9.", "The remaining notes are on the crystal's structure and ground state.", "Started from a learned potential's guess instead, DFT relaxes the crystal into another form, with space group P4/mmm and 24.36 Å³ per atom, which is 56 meV per atom lower, and which the energy above the hull doesn't count."]}, "run_times": {"this_property": ["r²SCAN single point with band energies, 13 runs (16 atoms, 120 k-points): from 12 s (bands at 52 k-points) to 5.6 min (bands at 1,624 k-points) on 16 vCPUs, summing to 25 min.", "BoltzTraP2, band interpolation and Boltzmann transport, 5 runs (16 atoms): from 3 s (9 bands, 52 irreducible k-points) to 17 s (10 bands, 1,624 irreducible k-points) on 4 vCPUs (AMD EPYC), summing to 34 s.", "BoltzTraP2, band interpolation and Boltzmann transport (16 atoms, 10 bands, 4,631 irreducible k-points): 70 s on 32 vCPUs (AMD EPYC).", "Together these used 7.3 vCPU-hours."]}}